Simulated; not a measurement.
{"formula": "CaBi2Ta2O9", "space_group": "Cmc2_1", "property": "band gap", "method": {"name": "HSE06, without phonons or spin–orbit coupling, but for the values that name the coupling", "program": "dft"}, "notes": ["HSE06's band edges were sought on its k-mesh, at points where the ground state's bands lie at or near their edges, and where its own levels pointed to a narrower gap. So a place that symmetry doesn't fix is usually taken from those bands, and is only rough.", "The change that spin–orbit coupling makes to the gap is from HSE06 made self-consistent with it.", "Coordinates of k are in the reciprocal axes of the conventional cell."], "caution": "The crystal's structure or ground state is in some doubt; see the notes after the results.", "values": {"band_gap_eV": 4.25, "gap_type": "indirect", "valence_top_at": "near k = (0.04, 0.46, 0.4)", "conduction_bottom_at": "Γ", "least_direct_gap_eV": 4.29, "least_direct_gap_at": "Γ", "band_gap_with_spin_orbit_eV": 4.01, "least_direct_gap_with_spin_orbit_eV": 4.07}, "structure": {"cell": {"a": 25.101, "b": 5.435, "c": 5.491}, "sites": [["Ca", "4a", 0, 0.2447, 0], ["Bi", "8b", 0.1989, 0.2213, 0.0418], ["Ta", "8b", 0.0815, 0.2525, 0.4659], ["O", "4a", 0, 0.3274, 0.4297], ["O", "8b", 0.0615, 0.0371, 0.7342], ["O", "8b", 0.0858, 0.4483, 0.1515], ["O", "8b", 0.1543, 0.1722, 0.4522], ["O", "8b", 0.251, 0.484, 0.2635]], "relaxed_in": "r²SCAN", "starting_structure": "a measured one from the Crystallography Open Database"}, "ground_state": {"method": "r²SCAN", "program": "dft", "energy_above_hull_meV_per_atom": 0, "band_gap_eV": 3.45, "band_gap_with_spin_orbit_eV": 3.3, "magnetic_order": "none"}, "notes_on_the_results": {"notes": ["The remaining notes are on the crystal's structure and ground state.", "Learned potentials relaxed some other structures of this formula and put them higher, and DFT didn't calculate them, so one may still be lower."], "on_the_method": {"known_error": "In our tests on 35 oxides of early transition metals to which it gave over 4 eV, HSE06's gap was always wider than the measured one, mostly an edge of absorption, by 1.0 eV on average."}}, "run_times": {"this_property": ["HSE06 single point with band energies, 4 runs (28 atoms): from 39 s (15 k-points, bands at 3 k-points) to 5.7 min (20 k-points, bands at 3 k-points) on 16 vCPUs, summing to 11 min.", "HSE06+SOC single point with band energies (28 atoms, 15 k-points, bands at 2 k-points): 9.4 min on 16 vCPUs (Intel Xeon).", "Together these used 5.4 vCPU-hours."]}}